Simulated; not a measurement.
{"property": "adsorption energy", "adsorbate": "chd", "adsorbate_name": "1,3-cyclohexadiene", "adsorbate_formula": "C6H8", "surface": "α-cristobalite SiO₂(101) with 4.9 single silanols per nm²", "series": ["Adsorption of chd on the metals, nitrides and oxides that meet in selective deposition, changing the surface"], "definition": "The energy of the slab with one adsorbate, less those of the relaxed clean slab and the free adsorbate, so that a negative one means binding. It has no zero-point, thermal or spin–orbit term.", "method": "Plane-wave PAW DFT, with a dipole correction and Gaussian smearing of 0.01 eV, extrapolated to none. r²SCAN+rVV10 relaxed the slabs at a cutoff of 570 eV with the Γ point. rev-vdW-DF2, RPBE-D3, HSE06-D3 and ωB97M-V are self-consistent single points on those structures, at 510 eV (570 for ωB97M-V). D3 is the dftd3 library's, with zero damping for RPBE and Becke–Johnson damping for HSE06. The free adsorbate is in a box, at Γ, relaxed from a conformer that the learned potential OrbMol chose. The DFT code's cutoffs are the middle of a smooth edge, and its single points have its search for lower electronic states. The slab's runs have no spin, and that with the adsorbate was tested for a magnetic state.", "slab": "The slab was cut from the bulk crystal, with two sheets of tetrahedra. Its lowest layers are held at the bulk's places, and their cut bonds are capped with H. Its top was annealed with the learned potential PET-MAD-S 1.6, and r²SCAN+rVV10 then chose among several forms. Its cell has 64 O, 32 Si and 16 H, and one adsorbate on one side, which is 0.61 per nm².", "search": "The learned potential PET-MAD with D3 and another learned potential proposed poses from 240 starts and 56 further moves. DFT took a few steps in 10 trials, and went on to relax 4. The search was for the whole molecule, and didn't look for its reactions, whose products may lie much lower. Starts were put in contact, so a barrier may lie between the gas and a structure here.", "known_errors": "Against 14 measured energies of small molecules on hydroxylated silica, r²SCAN+rVV10 failed our check. It missed them by 0.51 eV on average (95% of their mean), mostly binding too strongly, and changes between like cases by 0.30 eV (326%). The other methods' errors in the energies were 83% in rev-vdW-DF2, 78% in RPBE-D3, 101% in HSE06-D3 and 93% in ωB97M-V. All but one of those cases set a powder against the best site of a small patch of glass, which has deep hollows and strained Si. They leave out additions across a Si–O bond, by a rule made after the first results. On quartz, the one crystal, r²SCAN+rVV10's error was 5%. In 76 adsorptions of molecules on silicon and, less often, its oxide and nitride, mostly weak ones, the mean differences from our values corrected to CCSD(T) were 8% (0.05 eV) for r²SCAN+rVV10, 10% for rev-vdW-DF2, 12% for ωB97M-V, 15% for RPBE-D3 and 17% for HSE06-D3. In 70 random cases, two searches that were at least as thorough as this one differed by over 0.05 eV in five (by up to 1.2 eV, or about 50%), and in a sixth only one of them found a minimum with the molecule whole. So a lower structure is missed in a few per cent or more. In 25 cases, 1.3 to 2 times the area moved the energy by 0.02 eV on average (1%), and 0.19 at most. In 27 cases on nine crystalline faces, a slab half as thick again moved it by 0.01 eV on average (1%) and 0.08 at most, but on rutile TiO₂(110) the thickness moved it by up to 0.3 eV (12%).", "adsorption_energy_eV": {"r²SCAN+rVV10": -0.59, "rev-vdW-DF2": -0.53, "RPBE-D3": -0.57, "HSE06-D3": -0.64, "ωB97M-V": -0.59}, "agreement": "The 5 functionals agree on the sign. They span 0.11 eV, or 19% of r²SCAN+rVV10's value.", "log10_of_the_desorption_rate_per_s": {"about": "Only an estimate, which takes the binding energy for the barrier. Its prefactor of 1e16 per second is assumed, and could be off by two or three powers of ten. Each 0.1 eV of error in the energy is about another, and r²SCAN+rVV10 mostly binds too strongly, so the true rate is probably higher, and may lie outside the range. A reaction may come first.", "150 °C": {"r²SCAN+rVV10": 9, "range_over_the_functionals": [8, 10]}, "300 °C": {"r²SCAN+rVV10": 11, "range_over_the_functionals": [10, 11]}}, "in_r²SCAN+rVV10": {"geometry": {"about": "A bond here is a distance within 0.4 Å of the sum of two covalent radii, or 0.3 Å with H.", "binding": "No atom of it is within bonding distance of the surface, and it has no ordinary hydrogen bond.", "pair_that_comes_nearest_to_a_bond_ang": {"adsorbate C to surface H": 2.16}, "height_of_its_lowest_C_over_the_outermost_O_ang": 1.11, "largest_move_in_the_slab_but_for_H_ang": {"O": 0.32}, "shortest_distance_to_its_periodic_images_ang": 7.94}, "parts_of_the_energy_eV": {"straining_the_slab": 0.07, "straining_the_adsorbate": 0.0, "joining_the_two_in_those_shapes": -0.66}, "rVV10's_term_within_the_whole_eV": -0.27, "bader_charges_e": {"net_on_the_adsorbate's_atoms": 0.05}, "dipole_of_the_free_adsorbate_debye": 0.53, "shift_of_the_vacuum_level_on_adsorption_eV": -0.16, "structure": {"about": "In Å, from the slab's nearest atom, with z along the outward normal.", "cell_ang": [[12.857, 0.0, 0.0], [-2.052, 12.692, 0.0], [0.0, 0.0, 29.0]], "adsorbate": ["C -0.61 -0.31 2.05", "C 0.05 -1.44 1.76", "C -0.70 -2.69 1.41", "C -2.02 -2.38 0.69", "C -2.74 -1.23 1.32", "C -2.07 -0.26 1.95", "H -0.08 0.57 2.38", "H 1.13 -1.49 1.88", "H -0.91 -3.23 2.34", "H -0.09 -3.36 0.80", "H -1.82 -2.12 -0.36", "H -2.65 -3.27 0.66", "H -3.82 -1.17 1.20", "H -2.59 0.60 2.37"], "nearest_atoms_of_the_slab": ["H 0.00 0.00 0.00", "O -1.51 -0.76 -2.61", "O -0.29 -4.08 -1.77", "O -5.57 -2.65 -0.44", "O -1.90 -5.79 -0.43", "O -4.00 -0.91 -1.78", "H -5.36 -3.58 -0.39", "O -2.88 -4.22 -2.22", "O 0.14 0.48 -0.84", "Si 0.01 -0.31 -2.24", "O 0.84 -1.70 -2.24", "Si -1.56 -5.08 -1.86", "Si -2.98 -0.11 -2.74", "H -4.23 -5.98 -0.44", "H 3.52 -0.32 -0.34", "Si -5.27 -1.91 -1.86", "H 0.14 2.80 -0.35", "Si 0.75 -3.25 -2.70", "H -1.56 -6.69 -0.29"]}}, "orbital_levels_from_the_vacuum_eV": {"about": "A thin slab's edges differ from a thick crystal's, and may be those of either face. An empty level within 1.2 eV of the vacuum is left out.", "r²SCAN+rVV10": {"clean_slab_over_the_whole_zone": {"highest_filled": -8.31, "lowest_empty": -1.59}, "free_adsorbate": {"highest_filled": -5.28, "lowest_empty": -1.53}, "with_the_adsorbate_on_the_mesh": {"highest_filled": -5.71, "lowest_empty": -2.01, "shares_of_those_on_the_adsorbate": [0.95, 0.95]}}, "HSE06": {"clean_slab_over_the_whole_zone": {"highest_filled": -9.17, "lowest_empty": -1.4}, "free_adsorbate": {"highest_filled": -5.77}, "with_the_adsorbate_on_the_mesh": {"highest_filled": -6.17, "lowest_empty": -1.6, "shares_of_those_on_the_adsorbate": [0.95, 0.95]}}}, "runs_below": "They are those on the slab with its adsorbate, and any that ran out of memory. The references' had like inputs, and are left out with their warnings. The first steps were stopped after six on purpose, which the DFT code can call a failure.", "run_times": ["relaxations with a learned potential, and not DFT (126 atoms): 51 s on one shared H100.", "search for poses with the learned potential PET-MAD-S 1.6.0 and D3 (126 atoms): 2,177 s on 16 vCPUs (AMD EPYC).", "r²SCAN+rVV10 first steps from several poses in the DFT code, 3 runs (126 atoms): 238 to 480 s each on 8 vCPUs (AMD EPYC).", "r²SCAN+rVV10 relaxation, 4 runs (126 atoms): 274 to 399 s each on 8 vCPUs (AMD EPYC).", "r²SCAN+rVV10 single point, 2 runs (126 atoms): 250 to 400 s each on 8 vCPUs (AMD EPYC).", "rev-vdW-DF2 and RPBE single points (126 atoms): 62 s on 8 vCPUs (AMD EPYC).", "HSE06 single point (126 atoms): 11 s on one H200.", "ωB97M-V single point (126 atoms): 21 s on one H200."]}